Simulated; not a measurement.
{"formula": "BeGeSb2", "space_group": "I-42d", "property": "Seebeck coefficient against doping and temperature", "of": {"carriers": "electrons"}, "method": {"name": "Boltzmann equation at a constant relaxation time, on r²SCAN's bands with spin–orbit coupling and without rVV10", "program": "The DFT code and BoltzTraP2 26.3.1", "known_error": "In our tests on six undoped semimetals at 300 K, it had the wrong sign in four, and missed the measured coefficients by 9 to 177 μV/K. In later tests with the DFT code on ScAs and WSi₂, whose bands overlap by over 1 eV, it had the right signs, and missed their small coefficients by up to 7 μV/K. In our tests on 18 doped crystals with gaps under 1 eV in r²SCAN, it missed 76 measured coefficients by 24 μV/K in the median, and nine in ten by under 100."}, "notes": ["BoltzTraP2 interpolated the bands from 238 k-points that symmetry leaves distinct, and misses further points near the edges by about 2 meV.", "The undoped values hang on the gap, and the coefficient above all on the assumption that electrons and holes have the same relaxation time.", "Each mass is that of one parabolic band with as many electrons and the same conductivity or Seebeck coefficient. Those are of the electrons alone, and count the undoped crystal's own among them.", "The values without an axis are for grains of all orientations side by side.", "While one sign of carrier conducts, the coefficient depends on how the relaxation time changes with energy, and not on its length. The second set of values has scattering in proportion to the density of states, which in doped crystals missed measurements by more, nearly always falling short, and sometimes had the wrong sign.", "Doping only moves the Fermi level in the static crystal's bands, which is crude at 10²¹ per cm³. Phonon drag and polarons are left out, and whether the crystal can be so doped or so heated isn't calculated.", "The remaining notes are on the crystal's structure and ground state.", "With spin–orbit coupling a gap in r²SCAN+rVV10 is usually too narrow, so it needn't be nearer the real one than the gap without."], "caution": "Some of these results are doubtful; see the notes after them.", "values": {"net_doping_per_cm3": [1e+18, 1e+19, 1e+20, 1e+21], "seebeck_coefficient_microvolt_per_K": {"300 K": [-6, -142, -71, -36], "600 K": [19, -39, -128, -71], "900 K": [21, -6, -143, -103]}, "seebeck_coefficient_with_scattering_by_density_of_states_microvolt_per_K": {"300 K": [27, -70, -36, -6], "600 K": [32, 3, -61, -9], "900 K": [33, 22, -48, -16]}, "seebeck_coefficient_by_axis_microvolt_per_K": {"a": {"300 K": [-31, -151, -70, -34], "600 K": [-5, -61, -128, -68], "900 K": [-2, -28, -148, -100]}, "c": {"300 K": [71, -102, -75, -40], "600 K": [86, 31, -127, -80], "900 K": [84, 60, -121, -114]}}, "conductivity_over_relaxation_time_1e18_per_ohm_m_s": {"300 K": [0.67, 1.0, 7.6, 57], "600 K": [2.5, 2.5, 7.4, 57], "900 K": [5.1, 5.1, 8.0, 56]}, "conductivity_over_relaxation_time_by_axis_1e18_per_ohm_m_s": {"a": {"300 K": [0.75, 1.2, 9.2, 68], "600 K": [2.7, 2.8, 8.9, 67], "900 K": [5.6, 5.6, 9.5, 65]}, "c": {"300 K": [0.51, 0.62, 4.3, 35], "600 K": [1.9, 1.8, 4.3, 36], "900 K": [4.0, 3.9, 4.9, 36]}}, "undoped_seebeck_coefficient_microvolt_per_K": {"300 K": 22, "600 K": 25, "900 K": 23}, "undoped_seebeck_coefficient_with_scattering_by_density_of_states_microvolt_per_K": {"300 K": 42, "600 K": 35, "900 K": 34}, "undoped_seebeck_coefficient_by_axis_microvolt_per_K": {"a": {"300 K": -4, "600 K": 1, "900 K": 1}, "c": {"300 K": 95, "600 K": 92, "900 K": 86}}, "undoped_conductivity_over_relaxation_time_1e18_per_ohm_m_s": {"300 K": 0.68, "600 K": 2.5, "900 K": 5.1}, "undoped_conductivity_over_relaxation_time_by_axis_1e18_per_ohm_m_s": {"a": {"300 K": 0.75, "600 K": 2.7, "900 K": 5.6}, "c": {"300 K": 0.53, "600 K": 1.9, "900 K": 4.1}}, "undoped_carriers_of_each_sign_per_cm3": {"300 K": 3.4e+18, "600 K": 1.4e+19, "900 K": 3.1e+19}, "fermi_level_above_the_conduction_band_bottom_eV": {"300 K": [-0.02, 0.02, 0.15, 0.48], "600 K": [-0.02, 0.0, 0.13, 0.46], "900 K": [-0.03, -0.01, 0.1, 0.44]}, "conductivity_mass_in_electron_masses": {"300 K": [0.32, 0.33, 0.37, 0.49], "600 K": [0.36, 0.36, 0.39, 0.5], "900 K": [0.4, 0.4, 0.41, 0.51]}, "seebeck_mass_in_electron_masses": {"300 K": [0.47, 0.47, 0.53, 1.2], "600 K": [0.52, 0.52, 0.57, 1.2], "900 K": [0.62, 0.62, 0.67, 1.2]}, "highest_power_factor_over_relaxation_time_1e10_W_per_m_K2_s": {"300 K": 7.3, "600 K": 28, "900 K": 59}, "doping_at_that_power_factor_per_cm3": {"300 K": 1e+21, "600 K": 1e+21, "900 K": 1e+21}, "seebeck_coefficient_at_that_power_factor_microvolt_per_K": {"300 K": -36, "600 K": -71, "900 K": -103}, "with_a_coefficient_of_at_least_100_microvolt_per_K": {"highest_power_factor_over_relaxation_time_1e10_W_per_m_K2_s": {"300 K": 4.1, "600 K": 15}, "doping_at_that_power_factor_per_cm3": {"300 K": 5e+19, "600 K": 2e+20}, "seebeck_coefficient_at_that_power_factor_microvolt_per_K": {"300 K": -105, "600 K": -100}}, "gap_of_these_bands_eV": 0.02}, "structure": {"cell": {"a": 5.845, "c": 11.744}, "sites": [["Be", "4a", 0, 0, 0], ["Ge", "4b", 0, 0, 0.5], ["Sb", "8d", 0.22, 0.25, 0.125]], "relaxed_in": "r²SCAN+rVV10", "starting_structure": "a calculated one from the Alexandria database"}, "ground_state": {"method": "r²SCAN+rVV10", "program": "dft", "energy_above_hull_meV_per_atom": 15, "magnetic_order": "none"}, "notes_on_the_results": {"notes": ["The undoped crystal's own electrons and holes change the coefficient by 10 μV/K or more up to 10¹⁹ per cm³ at 300 K, up to 10¹⁹ at 600 K and up to 10²⁰ at 900 K, and the second set's often at heavier doping and lower temperature too. Those values, of which some even have their sign reversed, hang on the gap, and on giving electrons and holes the same relaxation time. r²SCAN usually makes a gap too narrow. HSE06 gives these bands a gap of 0.36 eV.", "The bands have a gap of 0.02 eV, against a gap of 0.20 eV without spin–orbit coupling. A narrow gap or an overlap can change much with the method, and these results with it.", "Within 0.3 eV of their bottom, the conduction bands have minima at a point near k = (0, 0, 0.89) (2 valleys). Here k is in the reciprocal axes of the conventional cell. Valleys with a barrier of under 15 meV between them count as one.", "The highest power factor is sought among the dopings of 10¹⁷ to 10²¹ per cm³ that give the coefficient the carriers' own sign, and leave the Fermi level within 0.5 eV of the gap. At 300, 600 and 900 K it is still rising at one of those limits. At 300 and 600 K its coefficient is under 100 μV/K in size, so the carriers' own conduction of heat would leave a poor thermoelectric.", "The remaining notes are on the crystal's structure and ground state.", "In r²SCAN+rVV10, a gap as narrow as this crystal's is often half the real one, or less."]}, "run_times": {"this_property": ["r²SCAN single point, 2 runs (8 atoms): 8 s (75 k-points) and 10 s (200 k-points) on 4 vCPUs (AMD EPYC).", "r²SCAN single point with band energies, 3 runs (8 atoms, 147 k-points): from 7 s (bands at 6 k-points) to 15 s (bands at 70 k-points) on 4 vCPUs (AMD EPYC), summing to 34 s.", "r²SCAN+SOC single point with band energies, 4 runs (8 atoms, 5×5×5 k-mesh): from 11 s (bands at 27 k-points) to 27 s (bands at 105 k-points) on 16 vCPUs (AMD EPYC), summing to 75 s.", "BoltzTraP2, band interpolation and Boltzmann transport (8 atoms, 14 bands, 238 irreducible k-points): 10 s on 4 vCPUs (AMD EPYC).", "BoltzTraP2, band interpolation and search for valleys (8 atoms, 14 bands, 238 irreducible k-points): 9 s on 4 vCPUs (AMD EPYC).", "Together these used 25 vCPU-minutes."]}}